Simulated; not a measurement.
{"formula": "Rb4Cu3HgF12", "space_group": "Im-3m", "property": "relaxed structure and formation energy", "method": {"name": "r²SCAN", "program": "dft", "known_error": "On oxides and halides in our tests, it missed measured formation enthalpies by 0.07 eV per atom and volumes by 1% on average. Its competing phases and elements may have used any of our builds. Put on one zero, their energies agreed within 0.13 meV per atom in nine of ten, but about one magnetic run in fifty ended in another state."}, "notes": ["A learned potential took the relaxation's first steps, and DFT finished it. No distortion of lower symmetry was looked for, except any that an order of spins or orbitals brings, so the crystal may be unstable against one.", "The values with spin–orbit coupling rest on a further run, with no atom moved and the spins started along c. All the others leave it out.", "The hull is built from a list of measured and predicted phases of these elements, in the same method. Most of those were relaxed by a learned potential and then loosely by DFT, which in a few left the potential's cell as it was.", "In our tests the cohesive energies of 22 transition metals missed by 0.4 eV per atom on average, and a compound carries its elements' errors in proportion.", "The states at the Fermi level are averaged over about 0.1 eV.", "A label such as F1 counts that element's sites, in the structure's order.", "The formation energy is relative to bcc Rb, fcc Cu, solid Hg and F₂ molecules.", "Our list of phases has no other structure of this formula, so none was compared.", "Without a U, r²SCAN can turn an insulating oxide or halide with moments into a metal.", "r²SCAN can give a metal moments that are too large, or that the real one lacks, and can choose the wrong order."], "caution": "Some of these results are doubtful; see the notes after them.", "values": {"formation_energy_eV_per_atom": -2.299, "energy_above_hull_meV_per_atom": 29, "cohesive_energy_eV_per_atom": 3.58, "band_gap_eV": 0.0, "states_at_fermi_level_per_eV_per_atom": 0.17, "unenhanced_sommerfeld_coefficient_mJ_per_K2_per_mol_of_atoms": 0.4, "density_g_per_cm3": 5.43, "volume_Å3_per_atom": 14.71, "magnetic_order": "ferromagnetic", "kind_of_order_is_decided_in_this_method": true, "net_moment_μB_per_formula_unit": 3.0, "formation_energy_with_spin_orbit_eV_per_atom": -2.297, "band_gap_with_spin_orbit_eV": 0.0, "states_at_fermi_level_with_spin_orbit_per_eV_per_atom": 0.17, "dimensions_of_bonding": 3, "is_polar": false, "nearest_neighbours_Å": {"Cu–F": 1.92, "Hg–F": 2.27, "Rb–F": 2.96}, "neighbours": {"Rb": "12 F (6 at 2.96 and 6 at 2.97 Å) [RbF₁₂ cuboctahedron]", "Cu": "6 F (2 at 1.92 and 4 at 2.09 Å) [CuF₆ octahedron]", "Hg": "6 F at 2.27 Å [HgF₆ octahedron]", "F1": "2 Cu at 2.09 Å (180° apart) and 4 Rb at 2.96 Å", "F2": "1 Cu at 1.92 Å, 1 Hg at 2.27 Å (Cu–F–Hg 180°) and 4 Rb at 2.97 Å"}, "shortest_distances_of_other_pairs_Å": {"Rb–Cu": 3.63, "Rb–Hg": 3.63}, "lowest_mixture_of_other_formulas": [{"formula": "RbCuF3", "space_group": "I4/mcm", "share_of_atoms": 0.75, "formation_energy_eV_per_atom": -2.38, "structure_is_from": "the Materials Project"}, {"formula": "RbHgF3", "space_group": "Pnma", "share_of_atoms": 0.25, "formation_energy_eV_per_atom": -2.174, "structure_is_by_analogy": true}], "energy_above_that_mixture_meV_per_atom": 29}, "structure": {"cell": {"a": 8.379}, "sites": [["Rb", "8c", 0.25, 0.25, 0.25], ["Cu", "6b", 0, 0.5, 0.5], ["Hg", "2a", 0, 0, 0], ["F", "12d", 0.25, 0, 0.5], ["F", "12e", 0.2714, 0, 0]], "relaxed_in": "r²SCAN", "before_relaxation": {"source": "a calculated one from the Alexandria database", "space_group": "Im-3m", "cell": {"a": 8.525}, "sites": [["Rb", "8c", 0.25, 0.25, 0.25], ["Cu", "6b", 0, 0.5, 0.5], ["Hg", "2a", 0, 0, 0], ["F", "12d", 0.25, 0, 0.5], ["F", "12e", 0.2706, 0, 0]]}}, "notes_on_the_results": {"notes": ["Through its 6 F, Cu shares corners with 4 Cu (Cu–F–Cu 180°) and 2 Hg. Through its 6 F, Hg shares corners with 6 Cu. That count leaves out Rb.", "The RbHgF₃ in the mixture lies 11 meV per atom below a measured form, which is in space group Pm-3m (COD 1527534).", "The Cu ions lie on a symmetry axis and, by a rough count from the net moment, may have their d level partly filled, and no run started from a Jahn–Teller distortion that alternates from ion to ion. So r²SCAN could have missed a gap that needs such a distortion, or an order of the orbitals or charges.", "Its Fermi level lies about 0.9 eV below a gap of about 0.5 eV, with 3 holes between them for every 20 atoms."]}, "run_times": {"relaxation_and_ground_state": ["The learned potential PET-MAD, first guess at the structure, which DFT may not use (20 atoms): 13 s on 4 vCPUs (Intel Xeon).", "r²SCAN single point, 5 runs: from 11 s (20 atoms, 4×4×4 k-mesh, light settings) to 25 s (40 atoms, 32 k-points, spin-polarised, light settings) on 4 vCPUs (Intel Xeon), summing to 89 s.", "r²SCAN single point, 7 runs (spin-polarised): from 9 s (20 atoms, 7×7×7 k-mesh) to 2.1 min (80 atoms, 128 k-points) on 16 vCPUs, summing to 4.9 min.", "r²SCAN relaxation (20 atoms, 5×5×5 k-mesh, spin-polarised, 5 steps): 9 s on 16 vCPUs (Intel Xeon).", "r²SCAN single point with band energies, 2 runs (20 atoms, 8×8×8 k-mesh, spin-polarised): 15 s (bands at 2 k-points) and 23 s (bands at 47 k-points) on 16 vCPUs (Intel Xeon).", "r²SCAN single point with density of states (20 atoms, 4×4×4 k-mesh, 8×8×8 k-mesh for the density of states, spin-polarised): 12 s on 16 vCPUs (Intel Xeon).", "r²SCAN+SOC single point with density of states (20 atoms, 4×4×4 k-mesh, 8×8×8 k-mesh for the density of states): 76 s on 16 vCPUs (Intel Xeon).", "Together these used 2.0 vCPU-hours."]}}